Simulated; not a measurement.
{"formula": "Zn2NCl", "space_group": "I-42d", "property": "effective masses", "method": {"name": "r²SCAN without spin–orbit coupling or phonons, as the bare bands' conductivity masses, averaged over each edge's carriers at 300 K", "program": "The DFT code and BoltzTraP2 26.3.1", "known_error": "In our tests against HSE06 with spin–orbit coupling, r²SCAN's mean masses were 8% off for the electrons of 12 semiconductors and 13% off for the holes of nine, which were mostly too light."}, "notes": ["A carrier's mass is the harmonic mean over directions.", "The distance to the next band is the least at one k-point, among the states within 0.1 eV of the edge.", "Spin–orbit coupling splits a degenerate valence top, and can make the holes' density-of-states mass lighter.", "The remaining notes are on the crystal's structure and ground state.", "The gap in r²SCAN is typically 20 to 30% too narrow, by our tests."], "values": {"electron_mass_mₑ": 0.25, "electron_masses_by_direction_mₑ": {"in the ab plane": 0.25, "along c": 0.28}, "electron_density_of_states_mass_mₑ": 0.25, "effective_density_of_conduction_states_at_300_K_per_cm3": 3.1e+18, "conduction_bottom_at": "Γ", "distance_to_the_next_conduction_band_eV": 1.52, "hole_mass_mₑ": 1.2, "hole_masses_by_direction_mₑ": {"in the ab plane": 1.1, "along c": 1.5}, "hole_density_of_states_mass_mₑ": 2.1, "effective_density_of_valence_states_at_300_K_per_cm3": 7.6e+19, "valence_top_at": "Γ", "distance_to_the_next_valence_band_eV": 0.0}, "structure": {"cell": {"a": 5.214, "c": 9.658}, "sites": [["Zn", "8d", 0.1278, 0.25, 0.125], ["N", "4a", 0, 0, 0], ["Cl", "4b", 0, 0, 0.5]], "relaxed_in": "r²SCAN", "starting_structure": "a calculated one from the Open Quantum Materials Database"}, "ground_state": {"method": "r²SCAN", "program": "dft", "energy_above_hull_meV_per_atom": 14, "magnetic_order": "none"}, "notes_on_the_results": {"notes": ["Two bands meet at the valence top, to within 5 meV.", "The remaining notes are on the crystal's structure and ground state.", "The crystal lies 14 meV per atom above another structure of this formula, one from the Materials Project in space group Pna2_1."]}, "run_times": {"this_property": ["r²SCAN single point with band energies, 4 runs (8 atoms, 75 k-points): from 9 s (bands at 50 k-points) to 35 s (bands at 223 k-points) on 4 vCPUs (Intel Xeon), summing to 89 s.", "r²SCAN single point with band energies, 2 runs (8 atoms, 75 k-points, bands at 320 k-points): 7 to 16 s each on 16 vCPUs (Intel Xeon).", "BoltzTraP2, band interpolation and Boltzmann transport (8 atoms, 3 bands, 509 irreducible k-points): 23 s on 4 vCPUs (AMD EPYC).", "Together these used 14 vCPU-minutes."]}}